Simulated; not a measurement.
{"series": "Permittivity and gap: rutile TiO₂, as a (111) film strained towards the lattice of MoO₂", "what_changes": "the share of the misfit", "about": "These values are gathered from the members' own records, and the series may have further members that aren't given here. A pair of members is compared in the methods that have both. The methods disagree on it if two put it in opposite orders, each by more than any stated margin, and it's otherwise too close to tell if one is within that margin. Signs are counted likewise. A percentage is null where the mean size is within the margin. Agreement between methods doesn't show that they're right.", "quantities": [{"quantity": "1000 over the static permittivity normal to the film", "methods_and_checks": ["DFT in VASP at 0 K, in small ordered cells, from structures that the learned potential PET-MAD proposed. Each functional has its own relaxations. A ferroelectric cell's permittivity is that of one frozen domain. So a dopant or strain that makes it more polar can lower it here, and yet raise it at room temperature, by bringing the Curie point nearer. No such permittivity has a check against measurements. Of the checks against measurements that bear on such cells, r²SCAN+rVV10 passed 1 and missed 3, as the members' records say. Undoped rutile TiO₂ is much too soft here. Its permittivity in r²SCAN+rVV10 is about 270 along a and 440 along c, against a measured 90 and 167 at room temperature, and 115 and 251 at 4 K (Samara and Peercy). So it probably turns polar too readily with strain or dopants. In PBEsol even the stress-free crystal distorts, by its vibration at (½, ½, ¼), which the real one doesn't."], "members": [{"member": "0%", "note": "Its own record lists a doubt.", "r²SCAN+rVV10": 2.8, "PBEsol": 1.7, "LDA": 3.7}, {"member": "25%", "r²SCAN+rVV10": 4.1, "PBEsol": 2.8, "LDA": 4.1}, {"member": "50%", "r²SCAN+rVV10": 5.7, "PBEsol": 4.3, "LDA": 5.6}, {"member": "100%", "r²SCAN+rVV10": 9.3, "PBEsol": 8.0, "LDA": 9.8}], "agreement": {"margin": 0.3, "all methods": {"on_each_member's_sign": {"agree": 4, "disagree": 0}, "on_each_pair's_order": {"agree": 6, "disagree": 0}}, "PBEsol against r²SCAN+rVV10": {"on_each_member's_sign": {"agree": 4, "disagree": 0}, "on_each_pair's_order": {"agree": 6, "disagree": 0}, "mean_difference": -1.28, "mean_absolute_difference_as_percent_of_the_mean_size": 23.3, "mean_absolute_difference_in_changes_between_members_as_percent_of_their_mean_size": 4.3}, "LDA against r²SCAN+rVV10": {"on_each_member's_sign": {"agree": 4, "disagree": 0}, "on_each_pair's_order": {"agree": 6, "disagree": 0}, "mean_difference": 0.325, "mean_absolute_difference_as_percent_of_the_mean_size": 6.8, "mean_absolute_difference_in_changes_between_members_as_percent_of_their_mean_size": 16.6}}}, {"quantity": "1000 over the mean static permittivity", "methods_and_checks": ["DFT in VASP at 0 K, in small ordered cells, from structures that the learned potential PET-MAD proposed. Each functional has its own relaxations. A ferroelectric cell's permittivity is that of one frozen domain. So a dopant or strain that makes it more polar can lower it here, and yet raise it at room temperature, by bringing the Curie point nearer. No such permittivity has a check against measurements. Of the checks against measurements that bear on such cells, r²SCAN+rVV10 passed 1 and missed 3, as the members' records say. Undoped rutile TiO₂ is much too soft here. Its permittivity in r²SCAN+rVV10 is about 270 along a and 440 along c, against a measured 90 and 167 at room temperature, and 115 and 251 at 4 K (Samara and Peercy). So it probably turns polar too readily with strain or dopants. In PBEsol even the stress-free crystal distorts, by its vibration at (½, ½, ¼), which the real one doesn't."], "members": [{"member": "0%", "note": "Its own record lists a doubt.", "r²SCAN+rVV10": 3.1, "PBEsol": 2.1, "LDA": 4.1}, {"member": "25%", "r²SCAN+rVV10": 4.5, "PBEsol": 3.3, "LDA": 4.5}, {"member": "50%", "r²SCAN+rVV10": 6.2, "PBEsol": 5.0, "LDA": 6.4}, {"member": "100%", "r²SCAN+rVV10": 10.3, "PBEsol": 9.0, "LDA": 10.9}], "agreement": {"margin": 0.3, "all methods": {"on_each_member's_sign": {"agree": 4, "disagree": 0}, "on_each_pair's_order": {"agree": 6, "disagree": 0}}, "PBEsol against r²SCAN+rVV10": {"on_each_member's_sign": {"agree": 4, "disagree": 0}, "on_each_pair's_order": {"agree": 6, "disagree": 0}, "mean_difference": -1.18, "mean_absolute_difference_as_percent_of_the_mean_size": 19.5, "mean_absolute_difference_in_changes_between_members_as_percent_of_their_mean_size": 3.9}, "LDA against r²SCAN+rVV10": {"on_each_member's_sign": {"agree": 4, "disagree": 0}, "on_each_pair's_order": {"agree": 6, "disagree": 0}, "mean_difference": 0.45, "mean_absolute_difference_as_percent_of_the_mean_size": 7.5, "mean_absolute_difference_in_changes_between_members_as_percent_of_their_mean_size": 14.6}}}, {"quantity": "the permittivity between fields of ±1 MV/cm normal to the film", "methods_and_checks": ["DFT in VASP at 0 K, in small ordered cells, from structures that the learned potential PET-MAD proposed. Each functional has its own relaxations. Of the checks against measurements that bear on such cells, r²SCAN+rVV10 passed none and missed 1, as the members' records say."], "members": [{"member": "0%", "note": "Its own record lists a doubt.", "r²SCAN+rVV10": 254.0, "PBEsol": 335.0, "LDA": 220.0}, {"member": "25%", "r²SCAN+rVV10": 221.0, "PBEsol": 291.0, "LDA": 223.0}, {"member": "50%", "r²SCAN+rVV10": 165.0, "PBEsol": 207.0, "LDA": 167.0}, {"member": "100%", "r²SCAN+rVV10": 106.0, "PBEsol": 122.0, "LDA": 101.0}], "agreement": {"margin": 6.6, "all methods": {"on_each_member's_sign": {"agree": 4, "disagree": 0}, "on_each_pair's_order": {"agree": 5, "disagree": 0, "too_close_to_tell": 1}}, "PBEsol against r²SCAN+rVV10": {"on_each_member's_sign": {"agree": 4, "disagree": 0}, "on_each_pair's_order": {"agree": 6, "disagree": 0}, "mean_difference": 52.2, "mean_absolute_difference_as_percent_of_the_mean_size": 28.0, "mean_absolute_difference_in_changes_between_members_as_percent_of_their_mean_size": 44.6}, "LDA against r²SCAN+rVV10": {"on_each_member's_sign": {"agree": 4, "disagree": 0}, "on_each_pair's_order": {"agree": 5, "disagree": 0, "too_close_to_tell": 1}, "mean_difference": -8.75, "mean_absolute_difference_as_percent_of_the_mean_size": 5.8, "mean_absolute_difference_in_changes_between_members_as_percent_of_their_mean_size": 23.0}}}, {"quantity": "the gap, in eV", "methods_and_checks": ["DFT in VASP at 0 K, in small ordered cells, from structures that the learned potential PET-MAD proposed. Each functional has its own relaxations, but for the hybrids and any G₀W₀, which are on the r²SCAN+rVV10 structures. Of the checks against measurements that bear on such cells, HSE06 passed 1 and missed none, as the members' records say."], "members": [{"member": "0%", "note": "Its own record lists a doubt.", "r²SCAN+rVV10": 2.21, "PBEsol": 1.87, "LDA": 1.84, "HSE06": 3.4, "dielectric-dependent hybrid": 3.0}, {"member": "25%", "r²SCAN+rVV10": 2.25, "PBEsol": 1.9, "LDA": 1.86, "HSE06": 3.43, "dielectric-dependent hybrid": 3.06}, {"member": "50%", "r²SCAN+rVV10": 2.3, "PBEsol": 1.96, "LDA": 1.91, "HSE06": 3.49, "dielectric-dependent hybrid": 3.17}, {"member": "100%", "r²SCAN+rVV10": 2.43, "PBEsol": 2.07, "LDA": 2.04, "HSE06": 3.62, "dielectric-dependent hybrid": 3.36}], "agreement": {"margin": 0.02, "all methods": {"on_each_member's_sign": {"agree": 4, "disagree": 0}, "on_each_pair's_order": {"agree": 5, "disagree": 0, "too_close_to_tell": 1}}, "PBEsol against r²SCAN+rVV10": {"on_each_member's_sign": {"agree": 4, "disagree": 0}, "on_each_pair's_order": {"agree": 6, "disagree": 0}, "mean_difference": -0.348, "mean_absolute_difference_as_percent_of_the_mean_size": 15.1, "mean_absolute_difference_in_changes_between_members_as_percent_of_their_mean_size": 9.9}, "LDA against r²SCAN+rVV10": {"on_each_member's_sign": {"agree": 4, "disagree": 0}, "on_each_pair's_order": {"agree": 5, "disagree": 0, "too_close_to_tell": 1}, "mean_difference": -0.385, "mean_absolute_difference_as_percent_of_the_mean_size": 16.8, "mean_absolute_difference_in_changes_between_members_as_percent_of_their_mean_size": 8.5}, "HSE06 against r²SCAN+rVV10": {"on_each_member's_sign": {"agree": 4, "disagree": 0}, "on_each_pair's_order": {"agree": 6, "disagree": 0}, "mean_difference": 1.19, "mean_absolute_difference_as_percent_of_the_mean_size": 51.7, "mean_absolute_difference_in_changes_between_members_as_percent_of_their_mean_size": 4.2}, "dielectric-dependent hybrid against r²SCAN+rVV10": {"on_each_member's_sign": {"agree": 4, "disagree": 0}, "on_each_pair's_order": {"agree": 6, "disagree": 0}, "mean_difference": 0.85, "mean_absolute_difference_as_percent_of_the_mean_size": 37.0, "mean_absolute_difference_in_changes_between_members_as_percent_of_their_mean_size": 67.6}}}]}